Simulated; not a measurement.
{"formula": "CsCl2", "space_group": "I4/mmm", "property": "relaxed structure and formation energy", "method": {"name": "r²SCAN+rVV10", "program": "dft"}, "notes": ["A learned potential took the relaxation's first steps, and DFT finished it. No distortion of lower symmetry was looked for, except any that an order of spins or orbitals brings, so the crystal may be unstable against one.", "The hull is built from a list of measured and predicted phases of these elements, in the same method. Most of those were relaxed by a learned potential and then loosely by DFT, which in a few left the potential's cell as it was.", "A label such as Cl1 counts that element's sites, in the structure's order.", "The formation energy is relative to bcc Cs and Cl₂ molecules.", "The gap of a halide in r²SCAN+rVV10 is typically 25 to 35% too narrow, by our tests."], "structure": {"cell": {"a": 4.676, "c": 20.339}, "sites": [["Cs", "4e", 0, 0, 0.1449], ["Cl", "4e", 0, 0, 0.3125], ["Cl", "4e", 0, 0, 0.4461]], "relaxed_in": "r²SCAN+rVV10", "before_relaxation": {"source": "a calculated one, made by putting other elements into a structure from the Materials Project or the Crystallography Open Database and relaxing it with the learned potential PET-OMat", "space_group": "I4/mmm", "cell": {"a": 4.878, "c": 21.132}, "sites": [["Cs", "4e", 0, 0, 0.1521], ["Cl", "4e", 0, 0, 0.3179], ["Cl", "4e", 0, 0, 0.4487]]}}, "values": {"formation_energy_eV_per_atom": -1.64, "energy_above_hull_meV_per_atom": 28, "cohesive_energy_eV_per_atom": 2.77, "band_gap_eV": 2.55, "gap_is_direct": true, "least_direct_gap_eV": 2.55, "density_g_per_cm3": 3.04, "volume_Å3_per_atom": 37.06, "magnetic_order": "none", "dimensions_of_bonding": 3, "is_polar": false, "nearest_neighbours_Å": {"Cl–Cl": 2.19, "Cs–Cl": 3.41}, "neighbours": {"Cs": "9 Cl (1 at 3.41, 4 at 3.42 and 4 at 3.79 Å)", "Cl1": "1 Cl at 2.72 Å and 5 Cs (1 at 3.41 and 4 at 3.42 Å)", "Cl2": "2 Cl at 2.19 and 2.72 Å (180° apart) and 4 Cs at 3.79 Å"}, "lowest_mixture_of_other_formulas": [{"formula": "CsCl3", "space_group": "Pnma", "share_of_atoms": 0.667, "formation_energy_eV_per_atom": -1.332, "structure_is_by_analogy": true}, {"formula": "CsCl", "space_group": "Pm-3m", "share_of_atoms": 0.333, "formation_energy_eV_per_atom": -2.341, "structure_is_from": "the Materials Project"}], "energy_above_that_mixture_meV_per_atom": 28}, "notes_on_the_results": {"notes": ["No other structure of this formula was found to lie lower.", "No moments survive from a start with parallel spins.", "The band gap is direct, at the zone-boundary point k = (0, 0, 1). The valence bands are as high at a point near k = (0.15, 0.04, 1), to within 0.01 eV. Here k is in the reciprocal axes of the conventional cell."], "on_the_method": {"known_error": "On compounds with a large volume per atom in our tests, it missed measured formation enthalpies by 0.06 eV per atom and volumes by 1.7% on average. Its competing phases and elements may have used any of our builds. Put on one zero, their energies agreed within 0.13 meV per atom in nine of ten, but about one magnetic run in fifty ended in another state."}}, "run_times": {"relaxation_and_ground_state": ["r²SCAN+rVV10 single point (6 atoms, 75 k-points, spin-polarised): 9 s on 4 vCPUs (Intel Xeon).", "r²SCAN+rVV10 relaxation (6 atoms, 75 k-points, 8 steps): 14 s on 4 vCPUs (Intel Xeon).", "r²SCAN+rVV10 relaxation (6 atoms, 243 k-points, 2 steps): 5 s on 16 vCPUs (Intel Xeon).", "r²SCAN+rVV10 single point with band energies, 2 runs (6 atoms, 75 k-points): 7 s (bands at 12 k-points) and 11 s (bands at 50 k-points) on 4 vCPUs (Intel Xeon).", "Together these used 4.1 vCPU-minutes."]}}